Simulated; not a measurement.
{"material": "amorphous SiO₂/largely crystalline HfO₂ with an oxide layer of 50% Gd and 50% Sc, at 3.6×10¹⁴ cations/cm²", "family": "thinner and thicker dipole layers between amorphous silica and largely crystalline hafnia", "design": {"dopant": "Gd", "codopant": "Sc", "share": 50, "cations": 4}, "added_cations_1e14_per_cm2": {"Gd": 1.81, "Sc": 1.81}, "method": "Learned potentials made this structure. NEP89 quenched the two films, and PET-MAD relaxed them, and then, with every mass set to 25 u, melted the middle of the stack at 5000 K, held it at 3200 K for 4.5 ps, cooled it to 1400 K in 9 ps and then to 100 K, and relaxed it. r²SCAN in VASP at 420 eV (PAW, Γ point, dipole correction) then relaxed it for up to 12 steps, towards 0.12 eV/Å. Atoms tagged 0 stayed where the potentials put them, and those tagged 2 moved as one body. A threshold shift is the vacuum step of a blank, which is the same stack with a layer of HfO₂, less this stack's. The learned potential is poor for open 4f shells, so it melted Y in place of Gd, and only the DFT relaxation tells the two apart. There Gd is trivalent, with its 4f electrons held in the core, so their levels are left out of the gap. Our DFT code has no PAW file of Eu, Gd or Yb with 4f in the core, so VASP calculated these cells. The undoped ones are our DFT code's. The blank's layer has as many cations as this one. What HSE06 adds to the blank is taken from a blank with eight. No cell was tested for whether bonds still join the silica to the hafnia.", "check_against_measurements": "At this dose the method failed its check. With La, Al and Y, mean shifts from the blank were 0.165 V off, where predicting no shift gives 0.166, though the three came out in the measured order. From the stack with no layer, which wasn't the check's zero, they were 0.05 V off. The measured values were interpolated or scaled from other doses, and the other elements and quantities are unchecked at this one. Measured with Gd alone, in other stacks: about −0.35 V from a cap of unknown dose, though +0.11 V without the gate's silicon overlayer (Caraveo-Frescas et al., Applied Physics Letters, 2012). Measured with Sc alone, in other stacks: −0.05 V for a whole film of its oxide, with fixed charge taken out (Adachi et al., ECS Transactions 11(4), 157, 2007).", "limits": "There is no silicon channel, gate metal or fixed charge, and the layer was put at the interface by hand. The potentials have no explicit long-range electrostatics. PET-MAD's energies favour large dipoles more than r²SCAN's do, so it probably exaggerates differences between layers. The slab's free faces can set its gap. The melt's height is fixed by an assumed volume for each oxide, which the added thickness mostly repeats.", "note": "This is one small glass. Its step scatters from glass to glass by 0.6 to 1.2 V, depending on the layer, so only the mean of many is a prediction. A state's shares are of its weight inside VASP's PAW spheres, and another division would give other shares.", "zero_of_the_shifts": "The blank only adds HfO₂ to HfO₂, which should shift nothing, yet its vacuum step lies 0.21 ± 0.05 V from that of the stack with no layer, for an unknown cause. So the zero of these shifts is unsure by about that much, and those from the blank were mostly more negative than the measured ones. This layer's mean shift is negative from the blank and positive from the stack with no layer, so the calculation doesn't show which way it moves a threshold.", "threshold_shift_of_all_cells_V": {"mean": -0.132, "standard_error": 0.083, "cells": 128, "mean_from_the_stack_with_no_layer": 0.081}, "r2SCAN": {"vacuum_step_hafnia_less_silica_eV": -1.633, "slab_gap_eV": 4.216, "highest_filled_state_shares": {"O": 0.96, "Si": 0.0, "Hf": 0.03, "Gd": 0.01, "Sc": 0.0}, "lowest_empty_state_shares": {"O": 0.15, "Si": 0.0, "Hf": 0.85, "Gd": 0.0, "Sc": 0.0}, "threshold_shift_V": 0.872, "largest_force_left_eV_per_angstrom": 0.084, "dopants": {"Gd": {"effective_coordination_number": 4.58, "oxygen_bond_angstrom": 2.224, "share_of_its_oxygens_on_Si": 0.64, "share_of_its_oxygens_on_Hf": 0.55}, "Sc": {"effective_coordination_number": 3.64, "oxygen_bond_angstrom": 1.993, "share_of_its_oxygens_on_Si": 0.86, "share_of_its_oxygens_on_Hf": 0.14}}, "Si_O_Si_bridges": 41, "oxygens_on_one_Si": 14, "O_O_bonds": 0}, "structure_from_the_learned_potentials": {"cell_angstrom": [10.5, 10.5, 28.0], "elements": "O Si O O O Si Si Si Si O O Si O O Si O O Si O O O Si O O O O O Si Si Si O O O O O Si O Si O Si O O O Si Si O O O Si Si O O Si O Si O O O O O O Si O O Si O O O O O O Si Hf O O Hf O Hf O Hf O O Hf O Hf O O O O O Hf Hf Hf O O Hf O O O Hf O Hf O Hf O O O O Hf Hf Hf Hf O Hf O O O Hf O O O O O Hf O Hf O O O O Hf O O O O Hf O O O O O Hf O O O O Gd O Sc O Gd O Sc O", "tags": "0001011010000111101011011110001101000101110000011001111010000110010101112222112111222211111122212211222211112211122221122121221111122111212222111111111111", "positions_angstrom": [[9.705, 2.914, 5.325], [5.353, 4.503, 6.736], [2.316, 9.972, 5.85], [5.635, 4.002, 10.796], [0.91, 6.389, 7.666], [9.331, 7.906, 13.084], [9.129, 2.484, 11.138], [0.956, 6.766, 6.067], [4.932, 8.148, 15.474], [6.154, 0.969, 7.932], [7.594, 1.298, 5.764], [10.492, 2.656, 8.476], [0.578, 3.699, 7.38], [7.938, 8.875, 9.983], [4.466, 2.737, 11.056], [1.312, 7.179, 10.032], [2.403, 10.102, 10.042], [9.18, 1.547, 6.102], [5.058, 10.041, 10.161], [6.654, 5.392, 6.357], [0.648, 5.022, 11.41], [3.674, 9.504, 10.869], [1.204, 1.643, 8.854], [4.778, 1.975, 12.421], [9.513, 8.333, 14.592], [10.025, 3.426, 14.351], [9.265, 6.597, 10.268], [7.882, 5.614, 7.362], [3.874, 9.891, 6.387], [2.011, 6.292, 8.852], [8.244, 6.756, 12.827], [6.684, 6.259, 10.184], [5.508, 2.968, 6.219], [2.989, 5.701, 12.271], [10.183, 0.298, 5.752], [0.75, 9.684, 6.316], [4.953, 0.424, 5.684], [7.936, 7.287, 9.645], [9.308, 1.839, 7.7], [2.273, 4.729, 11.217], [10.333, 10.108, 10.261], [2.939, 3.266, 11.339], [0.666, 5.363, 5.244], [6.073, 1.426, 6.366], [3.725, 6.947, 6.549], [9.153, 5.271, 6.518], [5.13, 4.514, 8.357], [2.425, 4.93, 9.581], [0.19, 6.528, 11.009], [10.303, 4.247, 6.059], [4.221, 5.457, 6.092], [9.726, 3.17, 9.78], [1.07, 0.044, 9.292], [8.32, 1.038, 10.863], [6.278, 4.784, 9.475], [3.804, 10.355, 7.951], [1.576, 1.627, 13.945], [2.442, 7.147, 5.613], [4.506, 8.368, 6.312], [0.769, 9.697, 7.949], [0.193, 8.203, 5.85], [8.83, 9.99, 10.845], [10.493, 2.186, 11.963], [7.91, 7.113, 8.013], [4.909, 0.551, 8.901], [3.783, 7.923, 11.016], [7.689, 4.542, 8.584], [4.472, 1.945, 9.64], [3.37, 6.848, 8.145], [3.287, 9.928, 12.406], [8.801, 9.324, 12.348], [0.095, 2.084, 13.582], [0.97, 6.534, 22.318], [0.962, 2.532, 20.75], [0.97, 5.057, 20.934], [4.468, 1.28, 22.33], [8.924, 1.233, 16.487], [2.81, 10.215, 17.267], [2.72, 5.383, 22.75], [8.313, 2.676, 15.054], [6.642, 0.961, 17.955], [8.024, 3.624, 16.949], [6.218, 3.943, 21.224], [6.22, 0.131, 22.756], [0.966, 1.276, 22.33], [7.966, 10.31, 20.936], [5.218, 3.111, 16.587], [2.526, 6.49, 18.627], [2.786, 9.108, 19.077], [2.656, 3.582, 19.083], [6.269, 5.042, 16.458], [4.507, 3.083, 18.504], [7.969, 6.532, 22.321], [4.465, 7.78, 20.742], [0.968, 10.312, 20.928], [9.533, 4.971, 17.493], [2.717, 2.573, 22.704], [7.963, 2.533, 20.744], [9.318, 1.108, 13.979], [9.99, 10.413, 17.56], [6.221, 7.823, 22.698], [7.968, 1.281, 22.328], [4.469, 10.308, 20.941], [2.718, 3.941, 21.228], [6.748, 1.398, 14.837], [3.687, 0.414, 15.521], [9.717, 1.324, 18.974], [9.606, 3.853, 19.111], [6.218, 9.195, 21.226], [9.717, 9.197, 21.214], [5.502, 1.001, 16.301], [0.886, 2.705, 18.566], [8.436, 9.156, 16.992], [4.469, 6.528, 22.325], [2.712, 7.826, 22.695], [9.711, 2.577, 22.706], [7.964, 7.783, 20.735], [1.112, 7.776, 18.666], [1.305, 1.076, 17.478], [9.719, 5.388, 22.748], [4.468, 5.056, 20.935], [5.709, 6.717, 15.563], [9.719, 7.828, 22.685], [4.362, 7.269, 18.626], [4.465, 2.529, 20.745], [2.717, 9.194, 21.22], [7.049, 4.325, 14.649], [8.158, 3.505, 11.895], [9.965, 6.657, 18.388], [6.19, 8.333, 18.952], [8.065, 7.876, 18.444], [9.72, 0.133, 22.746], [6.218, 5.381, 22.749], [9.758, 9.065, 19.14], [4.925, 5.454, 17.968], [7.928, 2.257, 18.583], [2.714, 0.131, 22.749], [7.724, 6.158, 17.373], [7.968, 5.06, 20.933], [0.97, 7.782, 20.732], [6.215, 2.574, 22.699], [9.716, 3.945, 21.229], [6.352, 3.544, 19.153], [1.054, 9.07, 17.075], [4.088, 8.419, 16.911], [4.02, 1.174, 18.012], [7.004, 5.082, 12.612], [3.861, 7.993, 14.3], [2.858, 7.623, 12.695], [5.963, 9.431, 15.439], [8.117, 9.956, 14.889], [0.635, 3.973, 17.06], [3.367, 1.017, 13.54], [0.28, 7.484, 12.35]]}, "structure_after_r2SCAN": {"cell_angstrom": [10.5, 10.5, 28.0], "elements": "O Si O O O Si Si Si Si O O Si O O Si O O Si O O O Si O O O O O Si Si Si O O O O O Si O Si O Si O O O Si Si O O O Si Si O O Si O Si O O O O O O Si O O Si O O O O O O Si Hf O O Hf O Hf O Hf O O Hf O Hf O O O O O Hf Hf Hf O O Hf O O O Hf O Hf O Hf O O O O Hf Hf Hf Hf O Hf O O O Hf O O O O O Hf O Hf O O O O Hf O O O O Hf O O O O O Hf O O O O Gd O Sc O Gd O Sc O", "tags": "0001011010000111101011011110001101000101110000011001111010000110010101112222112111222211111122212211222211112211122221122121221111122111212222111111111111", "positions_angstrom": [[9.705, 2.914, 5.325], [5.353, 4.503, 6.736], [2.316, 9.972, 5.85], [5.697, 3.981, 10.795], [0.91, 6.389, 7.666], [9.384, 7.861, 13.094], [9.216, 2.453, 11.177], [0.956, 6.766, 6.067], [5.199, 8.177, 15.542], [6.154, 0.969, 7.932], [7.594, 1.298, 5.764], [10.492, 2.656, 8.476], [0.578, 3.699, 7.38], [7.984, 8.856, 10.037], [4.52, 2.738, 11.059], [1.318, 7.184, 10.022], [2.425, 10.112, 10.065], [9.18, 1.547, 6.102], [5.077, 10.034, 10.155], [6.654, 5.392, 6.357], [0.689, 5.01, 11.408], [3.696, 9.493, 10.866], [1.204, 1.643, 8.854], [4.882, 1.966, 12.413], [9.63, 8.228, 14.611], [10.276, 3.441, 14.336], [9.288, 6.564, 10.257], [7.882, 5.614, 7.362], [3.874, 9.891, 6.387], [2.011, 6.292, 8.852], [8.271, 6.746, 12.812], [6.691, 6.269, 10.175], [5.508, 2.968, 6.219], [3.017, 5.718, 12.305], [10.183, 0.298, 5.752], [0.75, 9.684, 6.316], [4.953, 0.424, 5.684], [7.96, 7.277, 9.65], [9.308, 1.839, 7.7], [2.318, 4.743, 11.235], [10.372, 10.091, 10.277], [3.02, 3.297, 11.37], [0.666, 5.363, 5.244], [6.073, 1.426, 6.366], [3.725, 6.947, 6.549], [9.153, 5.271, 6.518], [5.13, 4.514, 8.357], [2.454, 4.941, 9.596], [0.217, 6.511, 11.002], [10.303, 4.247, 6.059], [4.221, 5.457, 6.092], [9.732, 3.156, 9.794], [1.091, 0.041, 9.295], [8.386, 1.02, 10.926], [6.284, 4.796, 9.472], [3.804, 10.355, 7.951], [1.768, 1.605, 13.922], [2.442, 7.147, 5.613], [4.506, 8.368, 6.312], [0.769, 9.697, 7.949], [0.193, 8.203, 5.85], [8.885, 9.969, 10.89], [10.621, 2.156, 11.942], [7.91, 7.113, 8.013], [4.909, 0.551, 8.901], [3.801, 7.907, 11.007], [7.689, 4.542, 8.584], [4.478, 1.939, 9.65], [3.37, 6.848, 8.145], [3.371, 9.896, 12.428], [8.886, 9.314, 12.402], [0.292, 2.085, 13.558], [1.304, 6.566, 22.391], [1.295, 2.564, 20.823], [1.303, 5.089, 21.007], [4.802, 1.312, 22.403], [9.285, 1.283, 16.545], [3.119, 10.26, 17.369], [3.053, 5.416, 22.823], [8.606, 2.711, 15.137], [6.969, 1.063, 17.985], [8.352, 3.677, 17.032], [6.551, 3.976, 21.297], [6.554, 0.164, 22.829], [1.3, 1.309, 22.402], [8.3, 10.343, 21.008], [5.505, 3.177, 16.694], [2.863, 6.564, 18.747], [3.1, 9.165, 19.165], [2.983, 3.604, 19.167], [6.584, 5.095, 16.564], [4.83, 3.103, 18.609], [8.302, 6.565, 22.393], [4.798, 7.813, 20.815], [1.302, 10.344, 21.001], [9.849, 5.022, 17.574], [3.05, 2.606, 22.777], [8.297, 2.566, 20.817], [9.533, 1.125, 14.02], [10.316, 10.482, 17.653], [6.554, 7.855, 22.771], [8.301, 1.314, 22.401], [4.803, 10.34, 21.014], [3.052, 3.974, 21.301], [7.024, 1.472, 14.941], [3.948, 0.476, 15.613], [10.025, 1.384, 19.053], [9.926, 3.913, 19.195], [6.551, 9.227, 21.299], [10.051, 9.23, 21.287], [5.769, 1.088, 16.375], [1.203, 2.759, 18.654], [8.782, 9.199, 17.092], [4.802, 6.56, 22.398], [3.045, 7.858, 22.768], [10.044, 2.61, 22.779], [8.297, 7.815, 20.808], [1.432, 7.826, 18.746], [1.635, 1.115, 17.623], [10.053, 5.42, 22.821], [4.801, 5.089, 21.008], [5.982, 6.748, 15.66], [10.052, 7.861, 22.758], [4.691, 7.323, 18.703], [4.798, 2.562, 20.818], [3.05, 9.226, 21.293], [7.319, 4.342, 14.765], [8.271, 3.452, 11.999], [10.3, 6.703, 18.464], [6.529, 8.376, 19.026], [8.407, 7.918, 18.526], [10.053, 0.166, 22.819], [6.552, 5.414, 22.821], [10.097, 9.113, 19.224], [5.271, 5.526, 18.077], [8.253, 2.328, 18.66], [3.047, 0.164, 22.822], [8.05, 6.209, 17.464], [8.301, 5.093, 21.006], [1.304, 7.815, 20.804], [6.549, 2.606, 22.772], [10.05, 3.978, 21.302], [6.679, 3.589, 19.23], [1.372, 9.128, 17.162], [4.359, 8.443, 16.984], [4.355, 1.204, 18.098], [7.074, 5.018, 12.692], [4.144, 8.021, 14.346], [3.021, 7.635, 12.776], [6.211, 9.475, 15.53], [8.366, 9.962, 14.976], [0.931, 4.001, 17.147], [3.56, 0.972, 13.596], [0.309, 7.453, 12.342]]}, "run_times": ["melt and quench of 2 cells with the learned potential PET-MAD, 64 runs (154 atoms): 2,725 to 5,747 s each on 4 vCPUs (AMD EPYC, Intel Xeon).", "r²SCAN relaxation in VASP, 128 runs (154 atoms): 889 to 4,118 s each on 16 vCPUs (AMD EPYC, Intel Xeon).", "HSE06 single point in VASP, 4 runs (154 atoms): 1,072 to 1,148 s each on 16 vCPUs (AMD EPYC, Intel Xeon)."]}